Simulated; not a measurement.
{"formula": "Sn2P2O7", "space_group": "P2_1/c", "property": "spin–orbit splittings at the band edges", "method": {"name": "r²SCAN with spin–orbit coupling", "program": "dft", "known_error": "In our tests on 11 semiconductors with no atom heavier than tellurium, r²SCAN's split-off energies were typically 5% under the measured ones (in Carrier and Wei, arXiv:cond-mat/0403409), while its gaps are usually too narrow, and its spin splittings have had only one test against measurement (Sakano et al., arXiv:1205.3005)."}, "notes": ["The bands, and so the gap, were made self-consistent with spin–orbit coupling, with no atom moved.", "The crystal has an inversion, which with time reversal keeps every level twofold, so no band's spins are split.", "Coordinates of k are in the reciprocal axes of the conventional cell.", "The remaining notes are on the crystal's structure and ground state.", "The gap in r²SCAN is typically 20 to 30% too narrow, by our tests."], "caution": "The crystal's structure or ground state is in some doubt; see the notes after the results.", "values": {"r²SCAN_gap_without_the_coupling_eV": 3.81, "r²SCAN_gap_with_the_coupling_eV": 3.78, "valence_top_at": "near k = (0.17, 0, −0.5)", "conduction_bottom_at": "near k = (0.02, 0, 0.48)", "valence_spin_splitting_meV": 0, "valence_spin_splitting_coefficient_α_eV_Å": 0, "conduction_spin_splitting_meV": 0, "conduction_spin_splitting_coefficient_α_eV_Å": 0}, "structure": {"cell": {"a": 5.227, "b": 9.661, "c": 7.443, "beta": 115.21}, "sites": [["Sn", "4e", 0.3535, 0.1178, 0.6408], ["P", "4e", 0.116, 0.6079, 0.3917], ["O", "2a", 0, 0, 0], ["O", "4e", 0.0846, 0.2302, 0.171], ["O", "4e", 0.1033, 0.5367, 0.2047], ["O", "4e", 0.4147, 0.6454, 0.5359]], "relaxed_in": "r²SCAN", "starting_structure": "a calculated one from the Materials Project"}, "ground_state": {"method": "r²SCAN", "program": "dft", "energy_above_hull_meV_per_atom": 16, "magnetic_order": "none"}, "notes_on_the_results": {"notes": ["Without the coupling, neither edge is a threefold level that lies clear of the other bands, so no split-off energy is given.", "The remaining notes are on the crystal's structure and ground state.", "The crystal lies 16 meV per atom above another structure of this formula, a measured one (COD 4000542) in space group P-1."]}, "run_times": {"this_property": ["r²SCAN+SOC single point with band energies (22 atoms, 36 k-points, with a search for the band edges over many further k-points): 17 s on 16 vCPUs (AMD EPYC)."]}}